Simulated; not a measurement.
{"material": "amorphous SiO₂/largely crystalline HfO₂ with an oxide layer of 50% Ag and 50% Ge", "family": "dipole layers between amorphous silica and largely crystalline hafnia", "design": {"dopant": "Ag", "codopant": "Ge", "share": 50}, "added_cations_1e14_per_cm2": {"Ag": 3.63, "Ge": 3.63}, "method": "Learned potentials made this structure. NEP89 quenched the two films, and PET-MAD relaxed them, and then, with every mass set to 25 u, melted the middle of the stack at 5000 K, held it at 3200 K for 4.5 ps, cooled it to 1400 K in 9 ps and then to 100 K, and relaxed it. r²SCAN at 500 eV (PAW, Γ point, dipole correction) then relaxed it for up to 12 steps, towards 0.12 eV/Å. Atoms tagged 0 stayed where the potentials put them, and those tagged 2 moved as one body. The undoped stacks' and crystalline oxides' values were calculated beforehand in the DFT code, with the same PAW files. A threshold shift is the vacuum step of a blank, which is the same stack with a layer of HfO₂, less this stack's.", "check_against_measurements": "This method missed its check: for six elements, differences between mean shifts were 0.32 V off, where 0.25 was allowed and predicting no change gives 0.44. That supports a large change's direction, and not its size. The other quantities are unchecked. No measured shift was compared for Ag. No measured shift was compared for Ge.", "limits": "There is no silicon channel, gate metal or fixed charge, and the layer was put at the interface by hand. The potentials have no explicit long-range electrostatics. PET-MAD's energies favour large dipoles more than r²SCAN's do, so it probably exaggerates differences between layers. The slab's free faces can set its gap. The melt's height is fixed by an assumed volume for each oxide, which the added thickness mostly repeats.", "note": "This is one small glass. Its step scatters from glass to glass by 0.6 to 1.2 V, depending on the layer, so only the mean of many is a prediction. A state's shares are as the DFT code divides it among the atoms, and another division would give other shares.", "zero_of_the_shifts": "The blank only adds HfO₂ to HfO₂, which should shift nothing, yet its vacuum step lies 0.26 ± 0.05 V from that of the stack with no layer, for an unknown cause. So the zero of these shifts is unsure by about that much, and those from the blank were mostly more negative than the measured ones.", "threshold_shift_of_all_cells_V": {"mean": -0.768, "standard_error": 0.079, "cells": 123, "mean_from_the_stack_with_no_layer": -0.512}, "r2SCAN": {"vacuum_step_hafnia_less_silica_eV": -1.506, "slab_gap_eV": 2.653, "highest_filled_state_shares": {"Si": 0.0, "O": 0.45, "Hf": 0.03, "Ge": 0.01, "Ag": 0.51}, "lowest_empty_state_shares": {"Si": 0.01, "O": 0.4, "Hf": 0.1, "Ge": 0.03, "Ag": 0.46}, "threshold_shift_V": 0.102, "largest_force_left_eV_per_angstrom": 0.104, "dopants": {"Ag": {"effective_coordination_number": 3.42, "oxygen_bond_angstrom": 2.364, "share_of_its_oxygens_on_Si": 0.0, "share_of_its_oxygens_on_Hf": 1.0}, "Ge": {"effective_coordination_number": 3.88, "oxygen_bond_angstrom": 1.754, "share_of_its_oxygens_on_Si": 0.07, "share_of_its_oxygens_on_Hf": 0.93}}, "Si_O_Si_bridges": 45, "oxygens_on_one_Si": 6, "O_O_bonds": 0}, "structure_from_the_learned_potentials": {"cell_angstrom": [10.5, 10.5, 29.0], "elements": "Si O Si O O Si Si O Si O O O O Si O Si O O O O Si O Si O O Si Si Si O O O O Si O O Si O O O Si O O O Si O Si O O O O O O O Si Si O O O O O O O Si Si Si O Si O O Si O O O Hf O O O Hf Hf O Hf O O O O O O O O O O Hf O O O Hf O O O Hf O O O O O Hf O O O Hf O Hf O Hf Hf O Hf O O O O O Hf Hf O Hf Hf O O O Hf O Hf Hf O O Hf O O O Hf O Hf Hf O O Ge Ag O O Ag O O Ge Ge Ag Ge O Ag O O O", "tags": "000011000110111111111010000111101010110101001101010011001110000000001100122111212212122122211111112122112221221221221211122211112212211221222111111111111111111111", "positions_angstrom": [[4.75, 7.036, 8.746], [2.42, 5.132, 6.0], [0.911, 1.338, 6.265], [9.968, 1.146, 5.496], [9.568, 0.908, 12.726], [7.246, 5.629, 9.419], [4.015, 5.354, 6.378], [6.361, 6.863, 8.956], [9.177, 10.267, 5.929], [10.248, 7.89, 10.003], [6.275, 8.762, 10.695], [8.077, 5.046, 8.099], [4.61, 5.199, 12.174], [5.203, 9.952, 10.995], [6.174, 4.573, 10.042], [10.172, 8.425, 11.558], [3.372, 4.402, 10.093], [8.607, 8.8, 11.712], [4.797, 0.306, 9.638], [2.144, 8.603, 9.762], [1.928, 4.754, 9.452], [4.184, 5.686, 7.987], [3.088, 8.033, 10.968], [8.884, 2.545, 8.211], [4.571, 6.675, 5.59], [6.017, 2.934, 6.353], [1.333, 4.062, 6.594], [6.365, 1.887, 11.477], [5.759, 8.604, 15.024], [6.926, 2.146, 17.634], [3.851, 9.298, 11.612], [9.097, 10.41, 7.569], [0.954, 3.582, 11.979], [2.568, 8.235, 5.609], [5.862, 0.455, 12.086], [8.727, 3.839, 7.238], [0.629, 9.751, 11.668], [6.928, 1.555, 9.949], [7.56, 3.459, 6.148], [7.38, 7.791, 11.407], [10.188, 4.301, 6.601], [7.36, 2.61, 12.501], [1.618, 2.688, 5.759], [0.97, 7.788, 8.962], [1.552, 6.26, 9.002], [0.105, 0.774, 11.487], [4.386, 8.223, 7.686], [1.217, 1.965, 11.691], [6.209, 0.022, 7.605], [9.867, 0.864, 10.032], [0.701, 8.116, 7.427], [10.209, 9.089, 5.409], [0.808, 4.304, 10.538], [3.197, 5.638, 12.85], [6.171, 10.5, 5.975], [0.667, 1.459, 7.865], [7.98, 6.44, 10.643], [6.455, 5.82, 15.199], [4.167, 7.118, 10.2], [5.818, 1.536, 5.514], [7.659, 10.104, 5.399], [1.819, 3.884, 8.116], [4.148, 8.184, 6.063], [5.887, 1.155, 8.715], [1.2, 8.951, 6.123], [4.926, 4.071, 5.961], [9.696, 1.158, 8.455], [5.078, 9.391, 5.474], [10.11, 3.678, 12.854], [4.793, 4.269, 10.86], [1.77, 10.483, 6.135], [5.759, 2.565, 7.924], [8.456, 7.734, 15.138], [4.222, 2.548, 23.176], [0.222, 9.552, 21.588], [2.89, 9.182, 16.605], [10.156, 10.391, 17.291], [4.836, 9.129, 16.669], [6.888, 7.798, 22.074], [9.166, 8.246, 19.151], [4.225, 6.047, 23.175], [3.079, 0.799, 23.598], [6.43, 0.692, 19.953], [5.521, 7.797, 23.546], [1.533, 4.112, 19.992], [0.224, 6.05, 21.588], [5.473, 9.551, 21.59], [1.409, 8.36, 19.136], [0.269, 4.298, 23.543], [7.998, 2.548, 21.785], [8.001, 6.048, 21.783], [8.907, 2.377, 13.72], [4.328, 6.995, 16.98], [7.745, 1.504, 15.346], [9.675, 3.415, 17.857], [5.463, 5.95, 19.257], [7.123, 6.432, 18.004], [1.305, 0.794, 19.921], [8.329, 4.298, 23.596], [0.307, 2.526, 19.494], [5.47, 2.549, 21.589], [3.08, 7.799, 23.597], [0.92, 7.595, 16.129], [2.572, 6.966, 12.09], [0.219, 2.547, 21.585], [9.474, 2.547, 23.173], [3.078, 4.299, 23.601], [1.333, 5.474, 17.693], [5.52, 4.297, 23.545], [9.477, 9.547, 23.176], [4.964, 0.648, 16.145], [9.473, 6.047, 23.173], [0.272, 0.799, 23.545], [2.94, 4.138, 18.453], [1.637, 4.298, 22.072], [2.75, 9.549, 21.786], [2.254, 7.436, 17.579], [5.473, 6.048, 21.588], [3.5, 5.996, 19.226], [6.446, 7.948, 19.934], [6.556, 4.354, 19.972], [8.331, 0.8, 23.6], [4.224, 9.549, 23.175], [6.887, 0.798, 22.075], [3.941, 2.486, 19.114], [9.031, 1.535, 17.117], [0.686, 3.942, 16.412], [4.261, 9.377, 18.769], [2.748, 2.549, 21.787], [2.751, 6.047, 21.786], [4.659, 5.199, 15.838], [5.52, 0.8, 23.547], [1.637, 0.798, 22.071], [10.243, 7.066, 14.723], [10.162, 2.342, 15.537], [7.999, 9.549, 21.792], [1.639, 7.798, 22.072], [5.052, 4.466, 17.882], [8.33, 7.796, 23.6], [0.271, 7.8, 23.544], [6.886, 4.298, 22.072], [9.275, 1.194, 19.216], [5.812, 2.598, 19.329], [0.014, 9.84, 19.181], [5.408, 3.297, 15.332], [10.132, 5.174, 15.25], [6.854, 7.385, 14.51], [2.335, 0.591, 17.392], [6.721, 9.375, 17.861], [6.776, 7.221, 12.791], [8.179, 4.977, 16.592], [0.027, 7.446, 12.794], [2.152, 4.354, 12.796], [5.648, 9.636, 19.691], [7.641, 8.008, 18.452], [3.231, 2.077, 15.212], [6.154, 1.906, 16.018], [2.814, 4.065, 16.269], [10.379, 6.117, 19.334], [1.545, 2.576, 17.859], [3.521, 5.948, 14.387], [4.985, 2.74, 11.319]]}, "structure_after_r2SCAN": {"cell_angstrom": [10.5, 10.5, 29.0], "elements": "Si O Si O O Si Si O Si O O O O Si O Si O O O O Si O Si O O Si Si Si O O O O Si O O Si O O O Si O O O Si O Si O O O O O O O Si Si O O O O O O O Si Si Si O Si O O Si O O O Hf O O O Hf Hf O Hf O O O O O O O O O O Hf O O O Hf O O O Hf O O O O O Hf O O O Hf O Hf O Hf Hf O Hf O O O O O Hf Hf O Hf Hf O O O Hf O Hf Hf O O Hf O O O Hf O Hf Hf O O Ge Ag O O Ag O O Ge Ge Ag Ge O Ag O O O", "tags": "000011000110111111111010000111101010110101001101010011001110000000001100122111212212122122211111112122112221221221221211122211112212211221222111111111111111111111", "positions_angstrom": [[4.75, 7.036, 8.746], [2.42, 5.132, 6.0], [0.911, 1.338, 6.265], [9.968, 1.146, 5.496], [9.44, 0.967, 12.713], [7.237, 5.627, 9.429], [4.015, 5.354, 6.378], [6.361, 6.863, 8.956], [9.177, 10.267, 5.929], [10.236, 7.911, 9.988], [6.238, 8.824, 10.62], [8.077, 5.046, 8.099], [4.491, 5.217, 12.206], [5.153, 9.983, 10.968], [6.131, 4.613, 10.081], [10.107, 8.455, 11.529], [3.321, 4.466, 10.106], [8.543, 8.843, 11.658], [4.755, 0.345, 9.616], [2.135, 8.649, 9.711], [1.888, 4.762, 9.442], [4.184, 5.686, 7.987], [3.056, 8.063, 10.918], [8.884, 2.545, 8.211], [4.571, 6.675, 5.59], [6.017, 2.934, 6.353], [1.333, 4.062, 6.594], [6.263, 1.924, 11.433], [5.324, 8.77, 14.851], [6.42, 2.454, 17.466], [3.815, 9.308, 11.599], [9.097, 10.41, 7.569], [0.85, 3.604, 11.943], [2.568, 8.235, 5.609], [5.794, 0.493, 12.065], [8.727, 3.839, 7.238], [0.555, 9.785, 11.679], [6.903, 1.567, 9.95], [7.56, 3.459, 6.148], [7.312, 7.837, 11.36], [10.188, 4.301, 6.601], [7.22, 2.735, 12.416], [1.618, 2.688, 5.759], [0.97, 7.788, 8.962], [1.532, 6.266, 8.996], [0.012, 0.8, 11.506], [4.386, 8.223, 7.686], [1.128, 1.987, 11.724], [6.209, 0.022, 7.605], [9.82, 0.878, 10.034], [0.701, 8.116, 7.427], [10.209, 9.089, 5.409], [0.741, 4.295, 10.489], [3.039, 5.693, 12.777], [6.171, 10.5, 5.975], [0.667, 1.459, 7.865], [7.95, 6.465, 10.654], [6.124, 6.07, 15.187], [4.163, 7.147, 10.194], [5.818, 1.536, 5.514], [7.659, 10.104, 5.399], [1.819, 3.884, 8.116], [4.148, 8.184, 6.063], [5.887, 1.155, 8.715], [1.2, 8.951, 6.123], [4.926, 4.071, 5.961], [9.696, 1.158, 8.455], [5.078, 9.391, 5.474], [9.99, 3.742, 12.782], [4.734, 4.309, 10.879], [1.77, 10.483, 6.135], [5.759, 2.565, 7.924], [8.091, 8.052, 15.067], [3.614, 2.965, 23.026], [-0.386, 9.968, 21.437], [2.452, 9.429, 16.454], [9.668, 10.664, 17.173], [4.405, 9.427, 16.464], [6.28, 8.215, 21.923], [8.611, 8.646, 19.096], [3.617, 6.463, 23.024], [2.471, 1.215, 23.447], [5.874, 1.086, 19.793], [4.913, 8.213, 23.395], [0.977, 4.476, 19.843], [-0.384, 6.467, 21.437], [4.864, 9.967, 21.439], [0.896, 8.682, 19.045], [-0.339, 4.714, 23.392], [7.39, 2.965, 21.634], [7.392, 6.465, 21.632], [8.742, 2.483, 13.63], [3.975, 7.287, 16.976], [7.346, 1.778, 15.198], [9.184, 3.711, 17.685], [4.921, 6.355, 19.091], [6.654, 6.801, 17.924], [0.767, 1.171, 19.797], [7.72, 4.715, 23.445], [-0.231, 2.889, 19.35], [4.862, 2.966, 21.438], [2.472, 8.216, 23.446], [0.504, 7.84, 16.068], [2.43, 6.971, 11.94], [-0.389, 2.964, 21.434], [8.866, 2.964, 23.022], [2.47, 4.716, 23.45], [0.834, 5.753, 17.552], [4.912, 4.714, 23.395], [8.868, 9.964, 23.025], [4.539, 0.918, 15.891], [8.865, 6.464, 23.022], [-0.336, 1.216, 23.394], [2.428, 4.441, 18.334], [1.029, 4.715, 21.921], [2.142, 9.966, 21.635], [1.835, 7.746, 17.532], [4.864, 6.464, 21.438], [2.949, 6.333, 19.078], [5.881, 8.375, 19.778], [6.012, 4.765, 19.837], [7.722, 1.217, 23.45], [3.616, 9.965, 23.024], [6.279, 1.215, 21.924], [3.435, 2.792, 18.989], [8.56, 1.803, 16.986], [0.271, 4.225, 16.257], [3.733, 9.771, 18.57], [2.139, 2.966, 21.636], [2.143, 6.464, 21.635], [4.317, 5.462, 15.781], [4.912, 1.217, 23.396], [1.029, 1.214, 21.92], [9.856, 7.298, 14.663], [9.804, 2.54, 15.463], [7.391, 9.965, 21.641], [1.031, 8.215, 21.921], [4.57, 4.759, 17.805], [7.722, 8.212, 23.449], [-0.337, 8.216, 23.393], [6.278, 4.715, 21.921], [8.757, 1.512, 19.074], [5.296, 3.012, 19.142], [-0.499, 10.184, 19.08], [4.964, 3.58, 15.195], [9.66, 5.407, 15.105], [6.521, 7.608, 14.436], [1.85, 0.88, 17.207], [6.232, 9.741, 17.66], [6.635, 7.312, 12.729], [7.757, 5.243, 16.67], [-0.084, 7.486, 12.776], [2.043, 4.371, 12.771], [5.073, 10.045, 19.551], [7.118, 8.4, 18.334], [2.764, 2.393, 14.992], [5.734, 2.176, 15.824], [2.39, 4.37, 16.183], [9.833, 6.465, 19.126], [1.052, 2.875, 17.744], [3.244, 6.158, 14.288], [4.874, 2.755, 11.263]]}, "run_times": ["melt and quench of 2 cells with the learned potential PET-MAD, 64 runs (162 atoms): 2,078 to 6,622 s each on 4 vCPUs (AMD EPYC, Intel Xeon).", "r²SCAN relaxation, 127 runs (162 atoms): 109 to 910 s each on 16 vCPUs (AMD EPYC, Intel Xeon).", "HSE06 single point, 3 runs (162 atoms): 580 to 706 s each on 16 vCPUs (AMD EPYC)."]}